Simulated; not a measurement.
{"material": "amorphous Zn₃₇Al₃₆Si₂₇ oxide", "family": "silicate glasses and oxynitrides", "design": {"base": "Al", "second": "Si", "second_percent": 27, "third": "Zn", "third_percent": 37, "fourth": null, "fourth_percent": 0, "nitrogen": 0}, "nominal_atomic_percent": {"Al": 14.69, "O": 59.18, "Si": 11.02, "Zn": 15.1}, "method": "One cell of this glass, which learned potentials quenched from the melt and DFT then relaxed. One cell's values scatter about the glass's. Springs kept the hot anions from pairing. So fast a quench leaves more disorder than a real glass has, and the composition may really crystallise or unmix. VASP then calculated the cells in r²SCAN+rVV10 at one k-point, without spin. A cell counts as relaxed if no force is over 0.15 eV/Å. A learned potential proposes how the ions follow a strain or a field, and directions in which it slides are pinned. That can leave one cell's modulus a fifth too high. The moduli are Voigt's averages, an upper bound. Neighbours are counted within 1.32 times the cation's usual distance to its three nearest anions, and their means are over the cations. The mean bond length averages each kind of bond's median. The formation energy is from the elements' crystals and molecules, whose runs had their own cutoff and k-meshes, with no correction. The electrons' responses are plain r²SCAN's. The spectrum is of independent electrons on a finer mesh, with the empty bands raised by HSE06's shift. Tauc's line is fitted where α is 30,000 to 200,000 per cm, and no gap is given where it ends well below the cells' lowest transitions. The index is at 633 nm, from ε∞ in a finite field, with that spectrum's dispersion.", "check_against_measurements": {"summary": "Against measurements on dense films and bulk glasses of oxides and oxynitrides, this method's mean error, and its root-mean-square error in a change, were: density 1% low and 5% (45 cases); Young's modulus 18% low and 21% (29 cases); index 1% high and 3% (34 cases); dielectric constant κ 3% low and 37% (76 cases); Tauc gap 13% low and 23% (31 cases, and 1 with no value). Over amorphous materials of all sorts, they were 1% high and 2% for 50 bond lengths, and 1% high and 13% for 53 coordination numbers. No formation energy or thermal conductivity was compared.", "properties": {"density": {"bar": "met", "least_change_taken_as_resolved": "12%"}, "Young's modulus": {"bar": "missed, with an error in a change of 21% (23% among films), against a bar of 11% and 64% for predicting no change", "least_change_taken_as_resolved": "26%"}, "refractive index": {"bar": "missed, with an error in a change of 4.1% among films, against a bar of 3.5% and 19% for predicting no change", "least_change_taken_as_resolved": "7%"}, "dielectric constant κ": {"bar": "missed, with an error in a change of 37% (45% among films), against a bar of 15% and 90% for predicting no change", "least_change_taken_as_resolved": "45%"}, "Tauc gap": {"bar": "missed, with an error in a change of 23%, against a bar of 9% and 39% for predicting no change", "least_change_taken_as_resolved": "26%"}, "mean bond length": {"bar": "missed, with an error in a change of 2.7% among films, against a bar of 2% and 22% for predicting no change", "least_change_taken_as_resolved": "4%"}, "mean coordination number": {"bar": "missed, with an error in a change of 13% (15% among films), against a bar of 10% and 69% for predicting no change", "least_change_taken_as_resolved": "17%"}}}, "atoms_in_the_cell": {"Al": 14, "O": 58, "Si": 11, "Zn": 15}, "density_g_per_cm3": 3.685, "youngs_modulus_gpa": 110.979, "mean_coordination": 4.3, "mean_bond_length_angstrom": 1.83, "formation_energy_ev_per_atom": -2.606, "bulk_modulus_gpa": 78.091, "shear_modulus_gpa": 43.93, "failures": [], "structure_from_the_learned_potential": {"cubic_cell_side_angstrom": 10.548, "positions_angstrom": {"Al": [[9.136, 6.597, 7.304], [2.592, 4.048, 6.399], [5.817, 4.033, 2.785], [9.352, 8.947, 1.218], [2.91, 5.098, 1.612], [3.256, 9.494, 7.703], [6.095, 5.923, 7.992], [3.985, 7.55, 2.406], [8.824, 7.363, 3.968], [7.208, 1.609, 6.968], [0.533, 6.921, 2.553], [6.781, 9.398, 1.666], [3.544, 7.318, 6.143], [5.85, 1.315, 2.377]], "O": [[7.159, 7.362, 4.621], [4.447, 7.227, 4.203], [7.008, 5.098, 1.911], [9.759, 0.092, 1.339], [8.281, 2.878, 9.895], [0.248, 3.501, 10.04], [4.646, 2.404, 9.374], [2.62, 3.754, 8.142], [6.561, 6.878, 9.514], [9.159, 3.642, 4.996], [3.033, 7.775, 8.075], [6.726, 8.943, 8.102], [2.714, 1.374, 2.26], [10.285, 1.142, 8.99], [5.865, 0.44, 6.531], [9.567, 3.264, 7.633], [0.904, 4.217, 5.91], [9.533, 6.908, 5.63], [2.122, 10.082, 4.121], [5.632, 8.137, 1.93], [6.938, 0.927, 8.62], [0.231, 6.1, 7.838], [4.154, 6.386, 0.96], [4.08, 9.062, 6.238], [0.043, 9.73, 5.802], [7.817, 8.965, 0.121], [5.585, 0.231, 0.89], [3.308, 2.884, 5.332], [1.956, 0.062, 7.779], [8.284, 8.472, 2.538], [1.437, 3.927, 2.305], [10.546, 7.723, 1.095], [4.65, 0.097, 3.343], [9.15, 2.582, 2.217], [7.684, 5.603, 7.331], [0.349, 1.773, 5.867], [1.812, 6.538, 10.145], [1.877, 7.896, 5.579], [6.051, 4.988, 4.494], [2.985, 4.062, 0.097], [5.907, 2.475, 3.733], [2.088, 1.066, 10.235], [2.256, 6.596, 2.502], [6.536, 3.154, 6.682], [4.083, 4.317, 2.68], [0.156, 8.273, 3.66], [9.761, 5.942, 3.136], [3.042, 9.12, 1.876], [6.129, 2.767, 1.344], [7.434, 0.427, 2.494], [9.679, 0.626, 3.881], [4.775, 5.068, 8.859], [8.958, 7.771, 8.604], [0.843, 9.333, 9.69], [8.519, 0.824, 6.248], [4.506, 10.163, 8.772], [5.341, 6.633, 6.5], [2.912, 5.698, 6.13]], "Si": [[3.06, 10.47, 2.849], [5.935, 10.327, 8.044], [3.816, 3.759, 9.268], [7.564, 8.171, 9.254], [1.132, 0.306, 9.145], [9.714, 2.664, 9.171], [9.017, 0.974, 2.465], [9.873, 0.582, 5.471], [1.067, 9.017, 4.774], [10.227, 3.212, 6.136], [5.813, 6.571, 4.873]], "Zn": [[1.133, 4.963, 9.201], [0.946, 7.683, 8.682], [6.444, 2.032, 10.13], [7.996, 3.695, 1.083], [6.168, 6.487, 0.969], [2.83, 2.995, 3.467], [1.749, 8.341, 0.585], [10.131, 4.036, 3.178], [5.161, 2.94, 5.415], [5.008, 10.124, 5.072], [0.875, 6.219, 5.892], [7.594, 4.475, 5.699], [1.557, 2.604, 0.802], [4.002, 0.747, 10.394], [3.662, 6.673, 9.595]]}}, "structure_relaxed_by_dft": {"cubic_cell_side_angstrom": 10.536, "positions_angstrom": {"Al": [[9.134, 6.591, 7.287], [2.59, 4.039, 6.39], [5.813, 4.024, 2.783], [9.338, 8.929, 1.217], [2.909, 5.09, 1.617], [3.244, 9.483, 7.688], [6.091, 5.912, 7.989], [3.974, 7.544, 2.403], [8.813, 7.348, 3.961], [7.19, 1.61, 6.971], [0.531, 6.904, 2.542], [6.769, 9.387, 1.67], [3.543, 7.31, 6.145], [5.844, 1.315, 2.374]], "O": [[7.156, 7.337, 4.615], [4.437, 7.22, 4.195], [7.006, 5.098, 1.927], [9.759, 0.081, 1.336], [8.265, 2.889, 9.875], [0.251, 3.497, 10.045], [4.632, 2.391, 9.358], [2.605, 3.754, 8.133], [6.566, 6.86, 9.51], [9.146, 3.628, 4.985], [3.029, 7.758, 8.052], [6.719, 8.922, 8.089], [2.699, 1.385, 2.26], [10.265, 1.142, 8.98], [5.858, 0.442, 6.53], [9.577, 3.272, 7.625], [0.91, 4.208, 5.876], [9.528, 6.896, 5.613], [2.112, 10.077, 4.119], [5.621, 8.128, 1.939], [6.929, 0.915, 8.621], [0.234, 6.081, 7.812], [4.145, 6.384, 0.952], [4.082, 9.054, 6.227], [0.033, 9.707, 5.803], [7.808, 8.954, 0.122], [5.57, 0.226, 0.894], [3.308, 2.858, 5.341], [1.953, 0.076, 7.759], [8.271, 8.467, 2.544], [1.437, 3.937, 2.312], [10.531, 7.706, 1.086], [4.639, 0.113, 3.336], [9.152, 2.577, 2.205], [7.681, 5.604, 7.327], [0.355, 1.764, 5.859], [1.805, 6.537, 10.125], [1.879, 7.884, 5.574], [6.033, 4.972, 4.501], [2.986, 4.057, 0.104], [5.916, 2.471, 3.733], [2.083, 1.063, 10.223], [2.254, 6.591, 2.498], [6.533, 3.164, 6.698], [4.083, 4.318, 2.683], [0.16, 8.261, 3.647], [9.74, 5.933, 3.124], [3.03, 9.113, 1.877], [6.115, 2.77, 1.341], [7.428, 0.431, 2.48], [9.668, 0.622, 3.88], [4.774, 5.055, 8.848], [8.964, 7.768, 8.589], [0.851, 9.322, 9.667], [8.506, 0.83, 6.253], [4.494, 10.133, 8.769], [5.336, 6.63, 6.499], [2.928, 5.681, 6.106]], "Si": [[3.05, 10.466, 2.847], [5.922, 10.305, 8.039], [3.805, 3.753, 9.256], [7.565, 8.158, 9.242], [1.128, 0.311, 9.128], [9.707, 2.668, 9.164], [9.014, 0.969, 2.459], [9.858, 0.576, 5.473], [1.063, 9.004, 4.77], [10.22, 3.205, 6.123], [5.799, 6.564, 4.87]], "Zn": [[1.12, 4.958, 9.189], [0.927, 7.67, 8.665], [6.434, 2.047, 10.109], [7.986, 3.697, 1.084], [6.157, 6.478, 0.973], [2.825, 3.002, 3.48], [1.753, 8.34, 0.576], [10.12, 4.029, 3.18], [5.164, 2.982, 5.407], [4.99, 10.145, 5.068], [0.882, 6.201, 5.856], [7.593, 4.479, 5.693], [1.557, 2.594, 0.815], [3.992, 0.739, 10.388], [3.654, 6.669, 9.576]]}}, "run_times": ["melt and quench on the learned potential PET-MAD-S 1.6 (with VASP's single points, to correct its pressure), 4 runs (98 atoms): 1,935 to 3,551 s each on 16 vCPUs (AMD EPYC, Intel Xeon).", "r²SCAN+rVV10 relaxation in VASP, 6 runs (98 to 103 atoms): 516 to 2,294 s each on 16 vCPUs (AMD EPYC, Intel Xeon).", "r²SCAN response to a field in VASP, 4 runs (98 to 103 atoms): 818 to 1,632 s each on 16 vCPUs (AMD EPYC, Intel Xeon).", "r²SCAN+rVV10 force constants in VASP, 4 runs (98 to 103 atoms): 953 to 1,643 s each on 16 vCPUs (AMD EPYC, Intel Xeon).", "r²SCAN+rVV10 elastic constants in VASP, 6 runs (98 to 103 atoms): 1,552 to 3,150 s each on 16 vCPUs (AMD EPYC, Intel Xeon).", "HSE06 levels in VASP, 4 runs (98 to 103 atoms): 154 to 242 s each on 16 vCPUs (AMD EPYC, Intel Xeon).", "r²SCAN optical spectrum in VASP, 4 runs (98 to 103 atoms): 708 to 1,577 s each on 16 vCPUs (AMD EPYC, Intel Xeon).", "melt and quench on the learned potential PET-MAD-S 1.6 (with VASP's single points, to correct its pressure), 2 runs (103 atoms): 8,994 to 9,044 s each on 4 vCPUs (AMD EPYC)."]}